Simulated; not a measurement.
{"formula": "Ba6Ge25", "space_group": "P4_132", "property": "relaxed structure and ground state", "method": {"name": "r²SCAN", "program": "dft", "in_general": "The crystal is relaxed with density functional theory in a plane-wave PAW code, using r²SCAN, a meta-GGA functional, with spin. DFT starts from a learned potential's guess (PET-MAD or PET-OMat) where that lies near the starting structure, and from the starting structure too where the guess goes far. A few collinear magnetic orders are tried wherever a moment survives, and the relaxation keeps the starting symmetry unless such an order lowers it. All this is at 0 K, for perfectly ordered crystals, without zero-point energy, spin–orbit coupling, a Hubbard U or long-range dispersion forces."}, "values": {"volume_Å3_per_atom": 25.34, "density_g_per_cm3": 5.58, "formation_energy_eV_per_atom": -0.324, "cohesive_energy_eV_per_atom": 3.85, "band_gap_eV": 0.0, "magnetic_order": "none"}, "structure": {"cell": {"a": 14.646}, "sites": [["Ba", "4a", 0.375, 0.375, 0.375], ["Ba", "8c", 0.0588, 0.0588, 0.0588], ["Ba", "12d", 0.125, 0.1902, 0.4402], ["Ge", "8c", 0.2157, 0.2157, 0.2157], ["Ge", "8c", 0.8256, 0.8256, 0.8256], ["Ge", "12d", 0.125, 0.83, 0.08], ["Ge", "24e", -0.0013, 0.2948, 0.0419], ["Ge", "24e", 0.0107, 0.3747, 0.3159], ["Ge", "24e", 0.0829, 0.584, 0.6467]], "relaxed_in": "r²SCAN", "starting_structure": "a measured one from the Crystallography Open Database", "before_relaxation": {"space_group": "P4_132", "cell": {"a": 14.556}, "sites": [["Ba", "4a", 0.375, 0.375, 0.375], ["Ba", "8c", 0.0607, 0.0607, 0.0607], ["Ba", "12d", 0.125, 0.1887, 0.4387], ["Ge", "8c", 0.2182, 0.2182, 0.2182], ["Ge", "8c", 0.8249, 0.8249, 0.8249], ["Ge", "12d", 0.125, 0.8309, 0.0809], ["Ge", "24e", 0.0001, 0.2962, 0.0429], ["Ge", "24e", 0.0101, 0.3767, 0.3147], ["Ge", "24e", 0.0834, 0.5847, 0.6468]]}}, "measured": ["The calculation began from the structure of COD 8103608 (Carrillo-Cabrera et al., Zeitschrift fuer Kristallographie - New Crystal Structures, 2000)."], "notes_on_the_results": {"notes": ["Relaxed Ba₆Ge₂₅: space group P4_132, 124 atoms in the primitive cell, 25.34 Å³ per atom, 5.58 g/cm³", "Neighbours: Ba1 has 8 Ge (6 at 3.45 and 2 at 4.04 Å) [3 more Ge at 4.25 Å]. Ba2 has 19 Ge at 3.41 to 3.67 Å [1 more Ge at 3.98 Å]. Ba3 has 14 Ge at 3.36 to 4.03 Å [4 more Ge at 4.21 to 4.32 Å]. Ge1 has 3 Ge at 2.55 Å and 5 Ba (3 at 3.57, 1 at 3.98 and 1 at 4.04 Å). Ge2 has 4 Ge (1 at 2.51 and 3 at 2.56 Å) and 1 Ba at 3.41 Å [3 more Ba at 4.03 Å]. Ge3 has 4 Ge (2 at 2.48 and 2 at 2.59 Å) and 2 Ba at 3.50 Å. Ge4 and Ge5 have 4 Ge at 2.48 to 2.61 Å and 4 Ba at 3.42 to 3.96 Å [more Ge from 3.90 Å]. Ge6 has 3 Ge (1 at 2.48, 1 at 2.55 and 1 at 2.56 Å) and 3 Ba (1 at 3.36, 1 at 3.45 and 1 at 3.67 Å) [2 more Ba at 4.32 to 4.41 Å].", "Formation energy: −0.324 eV per atom, from bcc Ba (space group Im-3m) and Ge (space group Fd-3m).", "Magnetism: no moments survive from a start with parallel spins.", "Band gap (r²SCAN): none, so it is a metal. Its Fermi level lies about 0.5 eV above a gap of about 0.7 eV, with 16 electrons between them for every 124 atoms. The density of states at the Fermi level, averaged over about 0.1 eV, is 0.47 per eV per atom."]}, "run_times": {"this_calculation": ["The learned potential PET-MAD, first guess at the structure, which DFT may not use (124 atoms): 21 s on 4 vCPUs (AMD EPYC).", "r²SCAN single point, 2 runs (124 atoms): 4.9 min (4 k-points, spin-polarised) and 6.5 min (32 k-points) on 16 vCPUs (Intel Xeon).", "r²SCAN relaxation (124 atoms, 3×3×3 k-mesh, 5 steps): 4.8 min on 16 vCPUs (Intel Xeon).", "r²SCAN single point with band energies (124 atoms, 3×3×3 k-mesh, bands at 26 k-points): 11 min on 16 vCPUs (Intel Xeon).", "Together these used 7.2 vCPU-hours."]}}